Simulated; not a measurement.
{"material": "amorphous SiO₂/largely crystalline HfO₂ with an oxide layer of 50% Dy and 50% Sm", "family": "dipole layers between amorphous silica and largely crystalline hafnia", "design": {"dopant": "Dy", "codopant": "Sm", "share": 50}, "added_cations_1e14_per_cm2": {"Dy": 3.63, "Sm": 3.63}, "method": "Learned potentials made this structure. NEP89 quenched the two films, and PET-MAD relaxed them, and then, with every mass set to 25 u, melted the middle of the stack at 5000 K, held it at 3200 K for 4.5 ps, cooled it to 1400 K in 9 ps and then to 100 K, and relaxed it. r²SCAN in our DFT code at 500 eV (PAW, Γ point, dipole correction) then relaxed it for up to 12 steps, towards 0.12 eV/Å. Atoms tagged 0 stayed where the potentials put them, and those tagged 2 moved as one body. The undoped stacks' and crystalline oxides' values were calculated beforehand in our DFT code, with the same PAW files. A threshold shift is the vacuum step of a blank, which is the same stack with a layer of HfO₂, less this stack's. The learned potential is poor for open 4f shells, so it melted Y in place of Dy, and only the DFT relaxation tells the two apart. There Dy is trivalent, with its 4f electrons held in the core, so their levels are left out of the gap. The learned potential is poor for open 4f shells, so it melted Y in place of Sm, and only the DFT relaxation tells the two apart. There Sm is trivalent, with its 4f electrons held in the core, so their levels are left out of the gap.", "check_against_measurements": "This method missed its check: for six elements, differences between mean shifts were 0.32 V off, where 0.25 was allowed and predicting no change gives 0.44. That supports a large change's direction, and not its size. The other quantities are unchecked. Measured with Dy alone, in other stacks: about −0.25 V from a 1 nm cap, of which an unknown share reached the interface (Van Elshocht et al., Journal of Vacuum Science and Technology B 27, 209, 2009). No measured shift was compared for Sm.", "limits": "There is no silicon channel, gate metal or fixed charge, and the layer was put at the interface by hand. The potentials have no explicit long-range electrostatics. PET-MAD's energies favour large dipoles more than r²SCAN's do, so it probably exaggerates differences between layers. The slab's free faces can set its gap. The melt's height is fixed by an assumed volume for each oxide, which the added thickness mostly repeats.", "note": "This is one small glass. Its step scatters from glass to glass by 0.6 to 1.2 V, depending on the layer, so only the mean of many is a prediction. A state's shares are as our DFT code divides it among the atoms, and another division would give other shares.", "caution": "Some of these results are doubtful; see the notes after them.", "zero_of_the_shifts": "The blank only adds HfO₂ to HfO₂, which should shift nothing, yet its vacuum step lies 0.26 ± 0.05 V from that of the stack with no layer, for an unknown cause. So the zero of these shifts is unsure by about that much, and those from the blank were mostly more negative than the measured ones.", "threshold_shift_of_all_cells_V": {"mean": -0.524, "standard_error": 0.077, "cells": 128, "mean_from_the_stack_with_no_layer": -0.259}, "r2SCAN": {"vacuum_step_hafnia_less_silica_eV": -0.277, "slab_gap_eV": 3.984, "highest_filled_state_shares": {"O": 0.95, "Si": 0.0, "Hf": 0.04, "Sm": 0.0, "Dy": 0.0}, "lowest_empty_state_shares": {"O": 0.6, "Si": 0.08, "Hf": 0.03, "Sm": 0.2, "Dy": 0.09}, "threshold_shift_V": -1.413, "largest_force_left_eV_per_angstrom": 0.515, "dopants": {"Dy": {"effective_coordination_number": 5.45, "oxygen_bond_angstrom": 2.257, "share_of_its_oxygens_on_Si": 0.21, "share_of_its_oxygens_on_Hf": 0.63}, "Sm": {"effective_coordination_number": 4.79, "oxygen_bond_angstrom": 2.289, "share_of_its_oxygens_on_Si": 0.19, "share_of_its_oxygens_on_Hf": 0.62}}, "Si_O_Si_bridges": 46, "oxygens_on_one_Si": 4, "O_O_bonds": 0}, "structure_from_the_learned_potentials": {"cell_angstrom": [10.5, 10.5, 29.0], "elements": "O O O O O O O O O Si O O Si Si O Si Si Si O O O O O O O Si O O O O O Si O O O O O O O O O O Si Si Si O Si O O O Si O O O Si Si O O Si Si Si O Si O Si Si O O Si O Si Si O Hf O O O O O O O Hf Hf O O O Hf Hf O Hf O O O Hf Hf O Hf O O O Hf O O O O O O Hf O O O O Hf O O Hf O Hf Hf O O O O Hf O Hf O O O O O Hf O Hf Hf O Hf Hf O Hf O Hf O O O O O Sm O Sm O Dy O Dy Dy O O O Dy Sm Sm O O O", "tags": "10010001001010111010110111011000110111100011001000000010111011111011000022212112122111212112221111111212121121222111112212211211122222122122212211111111111111111111", "positions_angstrom": [[1.854, 1.407, 10.691], [7.977, 2.748, 6.761], [0.426, 9.484, 7.343], [2.921, 9.944, 12.047], [2.584, 2.646, 5.634], [4.185, 0.449, 6.095], [9.515, 9.741, 5.157], [1.576, 5.606, 9.754], [2.039, 4.202, 7.66], [7.746, 1.691, 7.957], [0.299, 10.18, 11.977], [6.371, 1.012, 7.5], [2.524, 0.703, 9.339], [0.568, 9.525, 5.717], [6.131, 4.402, 12.809], [5.298, 5.044, 9.603], [1.507, 6.143, 11.263], [9.56, 9.828, 8.131], [6.452, 10.271, 10.199], [1.297, 8.131, 5.22], [8.617, 6.268, 9.937], [4.15, 0.709, 9.524], [8.597, 4.931, 5.52], [8.929, 8.336, 11.742], [7.517, 2.086, 9.542], [2.896, 4.468, 13.53], [0.085, 3.268, 6.132], [7.94, 6.088, 12.42], [5.786, 6.096, 10.761], [8.351, 9.051, 7.376], [9.152, 0.88, 7.961], [5.559, 10.349, 6.753], [3.908, 3.26, 12.978], [10.485, 6.164, 11.813], [2.138, 6.81, 7.395], [2.135, 9.618, 9.538], [9.672, 9.525, 9.681], [6.111, 1.93, 11.837], [2.458, 5.285, 12.216], [9.245, 4.48, 8.104], [2.243, 1.184, 7.786], [7.773, 6.522, 7.471], [9.014, 6.748, 11.433], [2.884, 8.905, 10.813], [9.147, 3.828, 6.595], [1.614, 5.299, 5.337], [5.211, 3.284, 12.001], [8.038, 7.598, 5.134], [1.598, 0.23, 5.384], [6.657, 4.666, 8.73], [1.607, 3.85, 6.142], [4.051, 5.562, 8.653], [10.165, 6.702, 6.5], [6.602, 9.758, 5.613], [7.1, 1.129, 10.802], [1.216, 6.734, 6.06], [1.629, 3.811, 14.262], [5.636, 7.041, 13.268], [5.069, 9.851, 9.504], [2.69, 1.112, 6.216], [6.322, 5.993, 12.31], [2.086, 7.624, 11.285], [9.433, 9.796, 11.254], [4.408, 8.635, 10.348], [1.689, 0.524, 12.148], [8.066, 5.465, 8.651], [4.819, 3.759, 10.492], [8.395, 0.52, 11.586], [8.619, 6.443, 6.098], [5.19, 9.317, 7.985], [2.451, 5.576, 8.408], [8.099, 9.102, 5.764], [5.493, 3.895, 22.049], [4.023, 7.396, 23.436], [2.728, 2.149, 23.811], [9.362, 5.612, 19.936], [5.17, 9.145, 23.862], [6.834, 5.61, 20.15], [6.967, 7.423, 18.31], [8.023, 3.897, 21.859], [6.984, 4.066, 17.992], [6.61, 5.645, 22.34], [1.359, 2.148, 22.336], [1.627, 2.07, 20.189], [1.65, 7.47, 18.143], [6.855, 8.916, 15.827], [1.36, 9.147, 22.334], [0.356, 5.579, 18.507], [10.421, 2.145, 23.863], [2.951, 0.315, 19.734], [1.604, 5.739, 20.171], [2.728, 9.15, 23.809], [2.726, 5.652, 23.81], [4.023, 0.395, 23.439], [8.168, 3.841, 19.65], [4.12, 2.067, 19.665], [3.143, 3.832, 19.801], [1.715, 1.069, 13.64], [4.42, 7.435, 18.049], [4.354, 3.996, 17.896], [5.571, 9.087, 18.627], [2.773, 7.397, 21.852], [1.586, 9.122, 20.136], [5.168, 5.645, 23.861], [1.555, 0.346, 18.212], [7.977, 5.648, 23.815], [6.916, 2.175, 20.194], [5.05, 1.885, 17.734], [0.243, 3.898, 22.05], [6.848, 9.168, 20.222], [0.244, 7.398, 22.048], [10.421, 9.147, 23.862], [9.274, 7.397, 23.442], [9.426, 0.472, 17.942], [9.392, 2.132, 19.903], [5.65, 5.635, 18.386], [6.062, 5.982, 16.296], [0.276, 9.203, 18.371], [4.022, 3.895, 23.44], [8.023, 0.397, 21.857], [9.339, 9.178, 19.821], [7.979, 2.149, 23.816], [8.024, 7.396, 21.857], [0.358, 2.14, 18.465], [9.595, 7.307, 18.016], [6.61, 2.147, 22.341], [4.153, 9.073, 20.082], [0.418, 9.164, 16.273], [8.606, 5.302, 15.373], [2.773, 0.398, 21.853], [5.495, 0.397, 22.049], [9.276, 0.396, 23.44], [0.244, 0.397, 22.045], [1.358, 5.649, 22.336], [3.003, 7.376, 19.711], [5.17, 2.146, 23.866], [6.611, 9.147, 22.339], [8.137, 0.501, 19.722], [5.497, 7.396, 22.048], [9.273, 3.896, 23.443], [7.979, 9.15, 23.814], [8.324, 7.373, 19.8], [2.77, 3.897, 21.855], [10.42, 5.647, 23.864], [3.557, 1.906, 16.406], [1.721, 3.878, 18.412], [6.751, 0.34, 18.173], [7.848, 0.582, 16.177], [3.185, 8.819, 15.398], [5.017, 7.646, 15.177], [0.896, 5.447, 16.469], [2.647, 3.868, 16.368], [4.146, 5.627, 19.865], [6.918, 3.949, 15.517], [2.084, 0.421, 15.686], [9.692, 3.882, 18.083], [8.539, 2.419, 15.194], [4.224, 0.024, 18.057], [8.045, 7.124, 16.362], [10.18, 3.776, 15.307], [1.649, 7.458, 15.919], [3.516, 5.414, 14.743], [6.2, 1.96, 16.129], [0.843, 2.274, 16.457]]}, "structure_after_r2SCAN": {"cell_angstrom": [10.5, 10.5, 29.0], "elements": "O O O O O O O O O Si O O Si Si O Si Si Si O O O O O O O Si O O O O O Si O O O O O O O O O O Si Si Si O Si O O O Si O O O Si Si O O Si Si Si O Si O Si Si O O Si O Si Si O Hf O O O O O O O Hf Hf O O O Hf Hf O Hf O O O Hf Hf O Hf O O O Hf O O O O O O Hf O O O O Hf O O Hf O Hf Hf O O O O Hf O Hf O O O O O Hf O Hf Hf O Hf Hf O Hf O Hf O O O O O Sm O Sm O Dy O Dy Dy O O O Dy Sm Sm O O O", "tags": "10010001001010111010110111011000110111100011001000000010111011111011000022212112122111212112221111111212121121222111112212211211122222122122212211111111111111111111", "positions_angstrom": [[1.716, 1.323, 10.589], [7.977, 2.748, 6.761], [0.426, 9.484, 7.343], [2.892, 9.969, 11.987], [2.584, 2.646, 5.634], [4.185, 0.449, 6.095], [9.515, 9.741, 5.157], [1.456, 5.702, 9.658], [2.039, 4.202, 7.66], [7.746, 1.691, 7.957], [0.3, 9.91, 11.838], [6.371, 1.012, 7.5], [2.496, 0.633, 9.308], [0.568, 9.525, 5.717], [5.936, 4.188, 12.739], [5.288, 5.005, 9.596], [1.486, 6.131, 11.195], [9.56, 9.828, 8.131], [6.48, 10.197, 10.132], [1.297, 8.131, 5.22], [8.646, 6.281, 9.902], [4.12, 0.659, 9.548], [8.597, 4.931, 5.52], [8.788, 8.229, 11.797], [7.53, 2.058, 9.546], [2.646, 4.094, 13.155], [0.085, 3.268, 6.132], [7.932, 5.802, 12.313], [5.703, 5.986, 10.842], [8.351, 9.051, 7.376], [9.152, 0.88, 7.961], [5.559, 10.349, 6.753], [3.695, 2.921, 12.614], [10.484, 6.185, 11.837], [2.138, 6.81, 7.395], [2.147, 9.532, 9.491], [9.566, 9.371, 9.648], [6.066, 1.777, 11.758], [2.478, 5.137, 11.944], [9.245, 4.48, 8.104], [2.243, 1.184, 7.786], [7.773, 6.522, 7.471], [8.962, 6.653, 11.432], [2.879, 8.87, 10.804], [9.147, 3.828, 6.595], [1.614, 5.299, 5.337], [5.1, 3.086, 11.824], [8.038, 7.598, 5.134], [1.598, 0.23, 5.384], [6.657, 4.666, 8.73], [1.607, 3.85, 6.142], [4.051, 5.562, 8.653], [10.165, 6.702, 6.5], [6.602, 9.758, 5.613], [7.113, 1.044, 10.757], [1.216, 6.734, 6.06], [1.23, 3.579, 13.625], [5.807, 6.795, 13.492], [5.056, 9.813, 9.507], [2.69, 1.112, 6.216], [6.289, 5.781, 12.374], [2.133, 7.582, 11.354], [9.365, 9.646, 11.218], [4.411, 8.597, 10.364], [1.565, 0.442, 12.036], [8.066, 5.465, 8.651], [4.826, 3.618, 10.316], [8.408, 0.434, 11.54], [8.619, 6.443, 6.098], [5.19, 9.317, 7.985], [2.451, 5.576, 8.408], [8.099, 9.102, 5.764], [4.806, 3.346, 21.513], [3.336, 6.847, 22.9], [2.04, 1.6, 23.275], [8.718, 5.057, 19.454], [4.483, 8.597, 23.326], [6.184, 5.042, 19.662], [6.314, 6.827, 17.853], [7.335, 3.348, 21.323], [6.317, 3.443, 17.549], [5.922, 5.097, 21.804], [0.672, 1.6, 21.8], [0.962, 1.498, 19.644], [0.937, 7.019, 17.492], [5.82, 8.443, 15.845], [0.673, 8.599, 21.798], [-0.317, 5.035, 17.978], [9.734, 1.597, 23.327], [2.311, -0.265, 19.178], [0.917, 5.259, 19.612], [2.041, 8.602, 23.273], [2.039, 5.103, 23.274], [3.336, -0.153, 22.903], [7.546, 3.29, 19.18], [3.452, 1.494, 19.17], [2.515, 3.291, 19.296], [1.383, 0.997, 13.489], [3.753, 6.86, 17.432], [3.734, 3.459, 17.47], [5.008, 8.576, 17.948], [2.086, 6.849, 21.316], [0.904, 8.578, 19.595], [4.481, 5.096, 23.326], [0.894, -0.244, 17.626], [7.29, 5.1, 23.28], [6.243, 1.64, 19.689], [4.509, 1.386, 17.297], [-0.444, 3.349, 21.514], [6.178, 8.648, 19.655], [-0.443, 6.849, 21.513], [9.734, 8.598, 23.326], [8.587, 6.848, 22.906], [8.79, 0.01, 17.518], [8.751, 1.609, 19.461], [5.011, 5.087, 17.948], [5.51, 5.387, 15.926], [-0.459, 8.647, 17.848], [3.335, 3.346, 22.904], [7.336, -0.152, 21.321], [8.672, 8.616, 19.295], [7.292, 1.6, 23.281], [7.337, 6.847, 21.322], [-0.295, 1.622, 17.977], [8.9, 6.701, 17.498], [5.923, 1.599, 21.806], [3.475, 8.521, 19.435], [-0.877, 8.614, 15.754], [8.103, 4.847, 15.009], [2.086, -0.151, 21.317], [4.808, -0.151, 21.514], [8.588, -0.153, 22.904], [-0.443, -0.152, 21.51], [0.671, 5.1, 21.8], [2.304, 6.872, 19.112], [4.482, 1.597, 23.33], [5.924, 8.598, 21.803], [7.478, -0.016, 19.246], [4.81, 6.847, 21.512], [8.586, 3.348, 22.907], [7.292, 8.601, 23.278], [7.673, 6.802, 19.3], [2.083, 3.349, 21.319], [9.733, 5.099, 23.328], [3.028, 1.475, 15.938], [1.091, 3.351, 17.93], [6.118, -0.097, 17.714], [7.3, 0.013, 15.703], [2.143, 8.246, 14.888], [4.104, 7.063, 15.056], [0.317, 4.863, 15.969], [2.069, 3.389, 15.926], [3.463, 5.134, 19.359], [6.411, 3.439, 15.237], [1.64, -0.021, 15.426], [9.048, 3.325, 17.616], [7.986, 1.886, 14.727], [3.578, -0.48, 17.448], [7.294, 6.674, 15.833], [9.668, 3.248, 14.611], [0.414, 6.97, 15.134], [3.226, 4.858, 14.466], [5.616, 1.445, 15.649], [0.288, 1.805, 15.966]]}, "notes_on_the_results": {"known_limit": "Where our DFT code holds a lanthanide's 4f shell in the core, it uses pslibrary's PAW files with an added f projector. That projector was set by agreement with VASP, so a repeat in VASP isn't wholly independent. "}, "run_times": ["melt and quench of 2 cells with the learned potential PET-MAD, 64 runs (164 atoms): 3,714 to 6,602 s each on 4 vCPUs (AMD EPYC).", "r²SCAN relaxation in our DFT code, 128 runs (164 atoms): 125 to 1,239 s each on 16 vCPUs (AMD EPYC, Intel Xeon).", "HSE06 single point in our DFT code, 4 runs (164 atoms): 522 to 854 s each on 16 vCPUs (AMD EPYC, Intel Xeon)."]}